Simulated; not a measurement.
{"formula": "SrHfTeO6", "space_group": "P-31c", "property": "Seebeck coefficient against doping and temperature", "of": {"carriers": "electrons"}, "method": {"name": "Boltzmann equation at a constant relaxation time, on HSE06's bands with spin–orbit coupling, as our own script fitted them to its levels and r²SCAN's", "program": "The DFT code and BoltzTraP2 26.3.1", "known_error": "In our only tests with gaps over 1 eV in r²SCAN, on three oxides and TiCoSb, whose gaps reach 2.2 eV, it fell short of all 14 measured coefficients, typically by a third. Our checks add no k-points between the lines that a note describes, so a value can occasionally be off by several times what they show, above all where many bands cross near an edge, as in a supercell."}, "notes": ["Each mass is that of one parabolic band with as many electrons and the same conductivity or Seebeck coefficient.", "While one sign of carrier conducts, the coefficient depends on how the relaxation time changes with energy, and not on its length. The second set of values has scattering in proportion to the density of states, which in doped crystals missed measurements by more, nearly always falling short, and sometimes had the wrong sign.", "The highest power factor is sought among the dopings of 10¹⁷ to 10²¹ per cm³ that give the coefficient the carriers' own sign, and leave the Fermi level within 0.5 eV of the gap.", "Doping only moves the Fermi level in the static crystal's bands, which is crude at 10²¹ per cm³. Phonon drag and polarons are left out, and whether the crystal can be so doped or so heated isn't calculated.", "The remaining notes are on the crystal's structure and ground state.", "The gap in r²SCAN is typically 20 to 30% too narrow, by our tests."], "caution": "Some of these results are doubtful; see the notes after them.", "structure": {"cell": {"a": 5.388, "c": 10.554}, "sites": [["Sr", "2b", 0, 0, 0], ["Hf", "2c", "1/3", "2/3", 0.25], ["Te", "2d", "2/3", "1/3", 0.25], ["O", "12i", 0.0217, 0.3886, 0.6468]], "relaxed_in": "r²SCAN", "starting_structure": "a calculated one from the Alexandria database"}, "values": {"net_doping_per_cm3": [1e+18, 1e+19, 1e+20, 1e+21], "seebeck_coefficient_microvolt_per_K": {"300 K": [-446, -254, -97, -31], "600 K": [-549, -353, -175, -59], "900 K": [-614, -416, -229, -81]}, "seebeck_coefficient_with_scattering_by_density_of_states_microvolt_per_K": {"300 K": [-393, -202, -53, -19], "600 K": [-481, -285, -106, -27], "900 K": [-537, -340, -153, -37]}, "seebeck_coefficient_by_axis_microvolt_per_K": {"a": {"300 K": [-448, -256, -100, -33], "600 K": [-554, -358, -180, -61], "900 K": [-620, -423, -235, -84]}, "c": {"300 K": [-434, -240, -75, 41], "600 K": [-509, -311, -121, 54], "900 K": [-548, -350, -153, null]}}, "conductivity_over_relaxation_time_1e18_per_ohm_m_s": {"300 K": [0.043, 0.43, 3.9, 26], "600 K": [0.039, 0.38, 3.6, 25], "900 K": [0.034, 0.34, 3.2, 24]}, "conductivity_over_relaxation_time_by_axis_1e18_per_ohm_m_s": {"a": {"300 K": [0.056, 0.55, 5.2, 38], "600 K": [0.051, 0.51, 4.9, 37], "900 K": [0.046, 0.46, 4.5, 35]}, "c": {"300 K": [0.018, 0.18, 1.4, 1.6], "600 K": [0.013, 0.13, 1.0, 1.6], "900 K": [0.0091, 0.09, 0.74, null]}}, "fermi_level_above_the_conduction_band_bottom_eV": {"300 K": [-0.07, 0.0, 0.1, 0.35], "600 K": [-0.2, -0.08, 0.07, 0.34], "900 K": [-0.36, -0.17, 0.02, 0.32]}, "conductivity_mass_in_electron_masses": {"300 K": [0.65, 0.66, 0.72, 1.1], "600 K": [0.73, 0.74, 0.79, 1.1], "900 K": [0.83, 0.83, 0.88, 1.2]}, "seebeck_mass_in_electron_masses": {"300 K": [0.69, 0.7, 0.75, 1.0], "600 K": [0.77, 0.78, 0.83, 1.0], "900 K": [0.85, 0.85, 0.88, 0.94]}, "highest_power_factor_over_relaxation_time_1e10_W_per_m_K2_s": {"300 K": 3.8, "600 K": 12, "900 K": 21}, "doping_at_that_power_factor_per_cm3": {"300 K": 6e+19, "600 K": 3e+20, "900 K": 4e+20}, "seebeck_coefficient_at_that_power_factor_microvolt_per_K": {"300 K": -127, "600 K": -111, "900 K": -142}, "gap_of_these_bands_eV": 4.84}, "ground_state": {"method": "r²SCAN", "program": "dft", "energy_above_hull_meV_per_atom": 12, "magnetic_order": "none"}, "notes_on_the_results": {"notes": ["The bands are r²SCAN's, corrected by a fit to HSE06's own levels at 36 k-points. Near the edges the fit misses a point that is left out of it by about 3 meV, on average.", "The bands have a gap of 4.84 eV.", "Within 0.3 eV of their bottom, the conduction bands have minima at Γ (one valley).", "The sums count the calculated bands' states within 1.2 eV of the band edges, with BoltzTraP2's limit on the Fermi function's argument (fd._FD_XMAX) set to 60. For the second set, our script finds the mean squared velocity at each energy in bins of 0.005 meV, on up to eight randomly shifted k-meshes.", "BoltzTraP2 interpolated the bands from 109 k-points that symmetry leaves distinct, and misses further points near the edges by about 3 meV. The crystal's lattice planes lie up to 10.6 Å apart, so each k-point near a band edge was put on a line of 16 across the zone, at right angles to those planes. As a check, the sums were repeated with lines of half as many, and with a Fourier series that is smoother from one line to the next, each time with other random shifts. That changes the given tables of Seebeck coefficients and conductivities by 5% or less, with a coefficient's size taken as at least 86 μV/K and at most 500. Any that it changes by over 5%, or doesn't give, is null, as is an axis's coefficient wherever its conductivity is. So is any mass or power factor that rests on one, or itself changes by over 10%, or whose best doping isn't settled.", "The values without an axis are for grains of all orientations side by side. It can conduct under 5% as well along c as it does at best, so the coefficient there is of little use."]}, "run_times": {"this_property": ["r²SCAN+SOC single point with band energies, 3 runs (18 atoms, 48 k-points): from 10 s (bands at 28 k-points) to 16 s (bands at 6 k-points) on 16 vCPUs, summing to 40 s.", "Gaussian-process model of a hybrid's correction to the bands, 3 runs: 1 to 2 s each on 4 vCPUs (AMD EPYC), summing to 5 s.", "HSE06+SOC single point with band energies, 3 runs (18 atoms, 18 k-points, light settings): from 2.7 min to 4.2 min (both of those: bands at 9 k-points) on 32 vCPUs (Intel Xeon), summing to 9.6 min.", "r²SCAN+SOC single point with band energies (18 atoms, 48 k-points, bands at 80 k-points): 41 s on 16 vCPUs (Intel Xeon).", "BoltzTraP2, band interpolation and Boltzmann transport, 3 runs (18 atoms, 18 bands): from 27 s (57 irreducible k-points) to 35 s (109 irreducible k-points) on 4 vCPUs (AMD EPYC), summing to 89 s.", "BoltzTraP2, band interpolation and search for valleys (18 atoms, 18 bands, 35 irreducible k-points): 3 s on 4 vCPUs (AMD EPYC).", "Together these used 5.6 vCPU-hours."]}}